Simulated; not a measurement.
{"formula": "Ti3VC3", "space_group": "Cmcm", "property": "surface energy and work function", "of": {"face": "(1 1 0)", "terminations": ["TiC, with TiC at 1.43 Å beneath it as cut", "V, with TiC2 at 1.33 Å beneath it as cut"]}, "method": {"name": "r²SCAN on a slab", "program": "dft", "known_error": "In our r²SCAN tests on four faces of Fe and Ni, work functions were 0.25 to 1.0 eV too low, and Fe's mean surface energy matched measurement; other magnets' are untested."}, "notes": ["The slab was started in the crystal's magnetic order, and no other was tried at the face.", "The surface stress is rough: in our test on one face of a metal, it went from 0.8 to 1.9 N/m with the mesh and the thickness.", "The moments are sizes, for each element's outermost atoms, however deep those lie. Each is within a sphere whose radius is about 0.4 of its atom's shortest bond, so a change in that bond at the face changes the value by that alone.", "The cut breaks 23.0 Ti–Ti (2.93 to 3.06 Å), 23.0 Ti–V (2.89 to 3.11 Å), 15.3 Ti–C (2.09 to 2.16 Å), 7.7 V–V (3.35 Å) and 3.8 V–C (1.99 Å) bonds per nm², for the two new faces together.", "The slab's two sides differ, so its energy and stress are their means, and any pair of numbers is in the order of the terminations.", "The slab is bare and stoichiometric. A learned potential (PET-OMat) chose its cut and starting positions, from which r²SCAN relaxed it, with its middle held. A reconstruction may have been missed, and no other thickness was tried.", "The remaining notes are on the crystal's structure and ground state.", "r²SCAN can give a metal moments that are too large, or that the real one lacks, and can choose the wrong order."], "structure": {"cell": {"a": 8.284, "b": 8.668, "c": 4.35}, "sites": [["Ti", "4c", 0, 0.1135, 0.25], ["Ti", "8g", 0.2472, 0.3763, 0.25], ["V", "4c", 0, 0.6468, 0.25], ["C", "4c", 0, 0.8731, 0.25], ["C", "8g", 0.2391, 0.6243, 0.25]], "relaxed_in": "r²SCAN", "starting_structure": "a calculated one from the Alexandria database", "slab": {"atoms": 28, "thickness_A": 12.0, "surface_cell": {"a": 4.35, "b": 5.99, "gamma": 90.0}}}, "values": {"mean_surface_energy_J_per_m2": 2.77, "work_function_eV": [3.73, 2.92], "mean_tensile_surface_stress_averaged_over_directions_N_per_m": 1.0, "outer_atoms_move_out_from_slab_middle_A": [{"Ti": -0.2, "C": -0.06}, {"V": -0.13}], "moment_within_spheres_of_topmost_atoms_μB": [{"V": 0.42}, {"V": 0.63}], "their_moment_within_spheres_in_the_crystal_μB": [{"V": 0.48}, {"V": 0.48}]}, "ground_state": {"method": "r²SCAN", "program": "dft", "energy_above_hull_meV_per_atom": 78, "magnetic_order": "antiferromagnetic"}, "notes_on_the_results": {"notes": ["Another cut of this face gives 2.87 J/m², as the mean of its two sides."]}, "run_times": {"this_property": ["The learned potential PET-OMat, first guess at the structure, which DFT may not use (14 atoms): 8 s on 4 vCPUs (AMD EPYC).", "The learned potential PET-OMat, screening and relaxations of candidate slabs, 3 runs (at most 96 atoms): from 65 s (1 face) to 2.6 min (12 faces) on 16 vCPUs, summing to 5.0 min.", "r²SCAN relaxation in a fixed cell, 5 runs (spin-polarised, cell with vacuum): from 77 s (42 atoms, 49 k-points, 5 steps) to 4.0 min (56 atoms, 36 k-points, 5 steps) on 16 vCPUs, summing to 12 min.", "r²SCAN single point, 9 runs (spin-polarised): from 65 s (14 atoms, 1,365 k-points) to 3.4 min (42 atoms, 100 k-points, cell with vacuum) on 16 vCPUs, summing to 19 min.", "Together these used 9.5 vCPU-hours.", "These runs were for 5 cuts of its faces together."]}}